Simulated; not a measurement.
{"formula": "V2Ir2GeSi", "space_group": "Pm", "property": "spin–orbit splittings at the band edges", "method": {"name": "r²SCAN with spin–orbit coupling", "program": "dft", "known_error": "In our tests on 11 semiconductors with no atom heavier than tellurium, r²SCAN's split-off energies were typically 5% under the measured ones (in Carrier and Wei, arXiv:cond-mat/0403409), while its gaps are usually too narrow, and its spin splittings have had only one test against measurement (Sakano et al., arXiv:1205.3005)."}, "notes": ["The bands, and so the gap, were made self-consistent with spin–orbit coupling, with no atom moved.", "Coordinates of k are in the reciprocal axes of the conventional cell.", "The remaining notes are on the crystal's structure and ground state.", "In an intermetallic compound, boride, carbide or silicide of a transition metal, the gap in r²SCAN can be too wide as well as too narrow."], "caution": "Some of these results are doubtful; see the notes after them.", "values": {"r²SCAN_gap_without_the_coupling_eV": 0.47, "r²SCAN_gap_with_the_coupling_eV": 0.42, "valence_top_at": "zone-boundary point k = (0.5, 0, −0.5)", "conduction_bottom_at": "zone-boundary point k = (0, 0.5, 0)", "valence_spin_splitting_meV": 0, "valence_spin_splitting_coefficient_α_eV_Å": 0.05, "conduction_spin_splitting_meV": 0, "conduction_spin_splitting_coefficient_α_eV_Å": "under 0.05"}, "structure": {"cell": {"a": 9.967, "b": 4.066, "c": 9.972, "beta": 109.44}, "sites": [["V", "1a", 0, 0, 0], ["V", "1a", 0.2478, 0, 0.7504], ["V", "1a", 0.4976, 0, 0.4963], ["V", "1a", 0.7503, 0, 0.2491], ["V", "1b", 0.124, 0.5, 0.3727], ["V", "1b", 0.3738, 0.5, 0.1236], ["V", "1b", 0.6251, 0.5, 0.875], ["V", "1b", 0.8726, 0.5, 0.6241], ["Ir", "1a", 0.0011, 0, 0.2465], ["Ir", "1a", 0.246, 0, 0.9994], ["Ir", "1a", 0.499, 0, 0.7491], ["Ir", "1a", 0.7437, 0, 0.4947], ["Ir", "1b", 0.1223, 0.5, 0.6287], ["Ir", "1b", 0.3727, 0.5, 0.3681], ["Ir", "1b", 0.6294, 0.5, 0.1278], ["Ir", "1b", 0.8776, 0.5, 0.8779], ["Ge", "1a", 0.4995, 0, 0.0001], ["Ge", "1a", 0.7495, 0, 0.749], ["Ge", "1a", 0.9978, 0, 0.4983], ["Ge", "1b", 0.3723, 0.5, 0.622], ["Si", "1a", 0.249, 0, 0.2478], ["Si", "1b", 0.1239, 0.5, 0.8756], ["Si", "1b", 0.6232, 0.5, 0.3726], ["Si", "1b", 0.8759, 0.5, 0.1248]], "relaxed_in": "r²SCAN", "starting_structure": "a calculated one from the Open Quantum Materials Database"}, "ground_state": {"method": "r²SCAN", "program": "dft", "energy_above_hull_meV_per_atom": 30, "magnetic_order": "none"}, "notes_on_the_results": {"notes": ["r²SCAN's gap with the coupling, 0.42 eV, is well under HSE06's with spin–orbit coupling, 1.11, which can make the spin splittings many times too large.", "Without the coupling, neither edge is a threefold level that lies clear of the other bands, so no split-off energy is given.", "Spins at the valence edge: the band's two branches lie within 1 meV of each other. Near the zone-boundary point k = (0.5, 0, −0.5) they part by 2αk, with a linear coefficient α of 0.05 eV Å along [0 1 0] and next to nothing across it. The spins keep mostly to one axis, along [1 0 −1]. Their component along it makes up 100% of their squared length, with each direction of k weighted by its splitting squared. But the spin–orbit field that splits the branches keeps less to one axis than the spins do, since they follow it more fully along some axes than along others. The field's share, which is the largest α² over the sum of α² along α's three principal axes, is 94%, and counts as the overall share. Rashba's pattern makes up 55% of the spins' squared length, with the same weights.", "Spins at the conduction edge: the band's two branches lie within 1 meV of each other. Near the zone-boundary point k = (0, 0.5, 0) they have no splitting that is linear in k, or one with a coefficient under 0.05 eV Å. The fit gives about 0.032, which is too small to be resolved here."]}, "run_times": {"this_property": ["r²SCAN+SOC single point with band energies (24 atoms, 40 k-points, with a search for the band edges over many further k-points): 4.3 min on 16 vCPUs (AMD EPYC)."]}}